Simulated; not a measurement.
{"formula": "CdZn2S3", "space_group": "Cc", "property": "spin–orbit splittings at the band edges", "method": {"name": "r²SCAN with spin–orbit coupling", "program": "dft", "known_error": "In our tests on 11 semiconductors with no atom heavier than tellurium, r²SCAN's split-off energies were typically 5% under the measured ones (in Carrier and Wei, arXiv:cond-mat/0403409), while its gaps are usually too narrow, and its spin splittings have had only one test against measurement (Sakano et al., arXiv:1205.3005)."}, "notes": ["The bands, and so the gap, were made self-consistent with spin–orbit coupling, with no atom moved.", "The remaining notes are on the crystal's structure and ground state.", "The gap in r²SCAN is typically 20 to 30% too narrow, by our tests."], "structure": {"cell": {"a": 6.787, "b": 11.805, "c": 6.762, "beta": 109.07}, "sites": [["Cd", "4a", 0, 0.0869, 0], ["Zn", "4a", 0.0004, 0.417, 0.0024], ["Zn", "4a", 0.0016, 0.2546, 0.5034], ["S", "4a", 0.1054, 0.4185, 0.3693], ["S", "4a", 0.1356, 0.2624, 0.8713], ["S", "4a", 0.1385, 0.0946, 0.3944]], "relaxed_in": "r²SCAN", "starting_structure": "a calculated one from the Alexandria database"}, "values": {"r²SCAN_gap_without_the_coupling_eV": 2.18, "r²SCAN_gap_with_the_coupling_eV": 2.17, "valence_top_at": "Γ", "conduction_bottom_at": "Γ", "valence_split_off_energy_eV": 0.051, "valence_spin_splitting_meV": 0, "valence_spin_splitting_coefficient_α_eV_Å": "under 0.05", "conduction_spin_splitting_meV": 0, "conduction_spin_splitting_coefficient_α_eV_Å": "under 0.05"}, "ground_state": {"method": "r²SCAN", "program": "dft", "energy_above_hull_meV_per_atom": 10, "magnetic_order": "none"}, "notes_on_the_results": {"notes": ["Without the coupling, the valence edge at Γ has three levels within 17 meV. With it, the second pair of levels there lies 10 meV lower than the first, and the third 58 meV lower. That fits one threefold level which the crystal field has split, with a split-off energy of 51 meV, though the levels' orbitals weren't examined.", "Without the coupling, the conduction edge isn't a threefold level that lies clear of the other bands, so it gets no split-off energy.", "Spins at the valence edge: the band's two branches lie within 1 meV of each other. Near Γ they have no splitting that is linear in k, or one with a coefficient under 0.05 eV Å.", "Spins at the conduction edge: the band's two branches lie within 1 meV of each other. Near Γ they have no splitting that is linear in k, or one with a coefficient under 0.05 eV Å."]}, "run_times": {"this_property": ["r²SCAN+SOC single point with band energies (12 atoms, 36 k-points, with a search for the band edges): 2.5 min on 16 vCPUs (AMD EPYC)."]}}